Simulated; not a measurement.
{"property": "XPS core-level shifts at a defect", "host": "bixbyite Sc₂O₃", "formula": "Sc2O3", "space_group": "Ia-3", "defect": "F on a site of O next to a vacancy of O", "symbol": "F_O–v_O(-1)", "charge": -1, "series": ["Core-level shifts of F in bixbyite Sc₂O₃", "Core-level shifts of the host's atoms around a guest on a site of O next to a vacancy of O in bixbyite Sc₂O₃"], "method": "Every value is calculated by DFT, and not measured, in the plane-wave PAW program VASP 6.6.1. The cell has 160 sites, on a lattice from r²SCAN in our DFT code, with one mean-value k-point, a cutoff of 410 eV and the PAW files F, O and Sc_sv. The start is the lowest state of this charge in an earlier search of many sites, shapes and spins, in r²SCAN and HSE06. Its relaxation is in the meta-GGA r²SCAN, as a closed shell. That state's bonds, charges and core levels are used to choose at most three atoms, within 5.5 Å of the defect. On that structure, r²SCAN, the screened hybrid HSE06 and the GGA PBEsol give each one's binding energy as the difference of two total energies (ΔSCF), without and with a whole core hole. Its electron leaves the cell, the valence electrons relax, and the atoms and the other core electrons are held. The hole has no spin, and there is no spin–orbit coupling. Such an energy holds a constant of the PAW file, so only its shift is given, from a reference in the same supercell. Our own code aligns each cell with the perfect one by its far atoms' core levels, and takes out the potential of a charged defect's images, as Kumagai and Oba's point charges (Phys. Rev. B 89, 195205) in the crystal's calculated static permittivity. Bader charges are from critic2, with the smooth valence density summed in the whole density's basins, so they can differ from all-electron ones. The warm-ups start from neutral atoms' density, which in a charged cell draws a harmless warning from VASP's mixer (BRMIX).", "definitions": "A positive shift is to a higher binding energy. It's that between two peaks of one sample, with one Fermi level, in the limit of few defects. A defect that moves the Fermi level also moves all the peaks together, which isn't counted. A charged defect's own potential is counted, with no screening by free carriers or by a nearby defect of the other sign. The initial-state part is from the Kohn–Sham core level in the ground state, and the screening part is the rest, which is negative where the electrons screen the hole better than at the reference. The final state is the one that an SCF with a closed shell reached, and there are no satellites, widths or intensities. Few atoms lie beside a dilute defect, so a shift doesn't show that its peak could be seen. A small v is a vacancy.", "lab_check": "This method missed its lab check, whose mark was a mean miss of 25%. On 36 shifts of a host's atom with one or two known bonds changed, r²SCAN's mean miss was 0.63 eV, or 56% of the measured shifts' mean size (59% in HSE06 and 52% in PBEsol). Of the 34 that were measured at 0.3 eV or more, it gave 33 the right sign and 1 almost no shift, but it gave the smaller shift of Si–H in silicon the wrong sign. All are lines of O, C, Si, Ge or As, so no metal's line was checked, and none was measured at a lone defect in a bulk crystal. They are of the same bond at a surface, at an interface or in a film, where its strain, screening and charge differ. Our shift was too large in 13 of the 14 where our defect was charged (mostly O–H), and too small in 15 of the 22 where it was neutral. On 6 shifts between two forms of a guest, mostly in heavily doped or implanted samples, r²SCAN's mean miss was 2.55 eV (89%), with every sign right. Most of that miss is from two shifts in SiO₂ between forms of opposite charge, which it made about 2.5 times too large.", "known_error": "In our tests in r²SCAN, a cell about twice as large moved 35 shifts at 16 charged defects by a mean 0.02 eV (1.5% of their mean size) and at most 0.08, and 12 shifts at 6 neutral ones by a mean 0.04 eV (6%) and at most 0.15, at a deep defect in silicon. A cutoff of 600 eV with harder PAW files for the light elements moved 20 shifts by a mean 0.01 eV (0.7%). Like atoms' core levels in the perfect cells differ by up to 0.04 eV, and mostly by under 0.01, so a shift of under 0.1 eV means little. Searching 61 defects again, with three times the random moves, found a lower state at 7 of their 183 stable charges (4%).", "notes": ["In r²SCAN 0.36 electrons lie in Bader basins with no nucleus, in the vacancy or in bonds, and no atom's charge counts them."], "lines": [{"line": "F 1s", "atom": "F1", "which": "the defect's own F", "neighbours_in_r²SCAN": "4 Sc at 2.14 to 2.55 Å and 4 O at 2.67 to 2.76 Å", "Bader_charge_in_r²SCAN_e": -0.84, "against": "the line of F_O(+1) in the same crystal", "shift_eV": {"r²SCAN": -0.84, "HSE06": -0.89, "PBEsol": -0.8}, "agreement_between_methods": "The three methods agree on the sign. They span 0.09 eV, or 11% of their mean size.", "parts_in_r²SCAN_eV": {"initial_state": -0.71, "screening": -0.13}, "alignment_and_images_included_in_r²SCAN_eV": -0.41, "reference_sites_in_r²SCAN": [{"neighbours": "4 Sc at 2.18 to 2.31 Å and 5 O at 2.69 to 2.75 Å", "Bader_charge_e": -0.84}]}, {"line": "Sc 2p", "atom": "Sc2", "which": "the Sc whose bonds the defect changes most, or one of several such, which is on or near a site of its own, 2.0 Å from the nearest part of the defect", "neighbours_in_r²SCAN": "4 O at 2.05 to 2.22 Å and 1 F at 2.55 Å", "Bader_charge_in_r²SCAN_e": 1.37, "against": "the line of Sc on the same kind of site in the perfect crystal", "shift_eV": {"r²SCAN": -2.72, "HSE06": -3.29, "PBEsol": -2.32}, "shift_from_the_mean_line_of_all_its_sites_eV": {"r²SCAN": -2.74, "HSE06": -3.32, "PBEsol": -2.35}, "agreement_between_methods": "The three methods agree on the sign. They span 0.97 eV, or 35% of their mean size.", "parts_in_r²SCAN_eV": {"initial_state": -1.09, "screening": -1.63}, "alignment_and_images_included_in_r²SCAN_eV": -0.2, "reference_sites_in_r²SCAN": [{"share": 0.25, "neighbours": "6 O at 2.12 Å", "Bader_charge_e": 2.08, "shift_from_the_mean_eV": 0.07}, {"is_this_atom's": true, "share": 0.75, "neighbours": "6 O at 2.08 to 2.16 Å", "Bader_charge_e": 2.07, "shift_from_the_mean_eV": -0.02}]}, {"line": "O 1s", "atom": "O20", "which": "of the O at and around the defect, the one with the largest initial-state shift, which is on or near a site of its own, 4.6 Å from the nearest part of the defect", "neighbours_in_r²SCAN": "4 Sc at 2.03 to 2.12 Å", "Bader_charge_in_r²SCAN_e": -1.38, "against": "the line of O in the perfect crystal", "shift_eV": {"r²SCAN": -0.46, "HSE06": -0.54, "PBEsol": -0.38}, "agreement_between_methods": "The three methods agree on the sign. They span 0.16 eV, or 35% of their mean size.", "parts_in_r²SCAN_eV": {"initial_state": -0.35, "screening": -0.11}, "alignment_and_images_included_in_r²SCAN_eV": -0.18, "reference_sites_in_r²SCAN": [{"neighbours": "4 Sc at 2.08 to 2.16 Å", "Bader_charge_e": -1.38}]}], "structure_in_r²SCAN": {"shape": "One F lies on a 4-fold site of O, with 4 Sc at 2.14 to 2.55 Å and 4 O at 2.67 to 2.76 Å. A 4-fold site of O is empty, 3.55 Å from the F.", "largest_force_eV_per_Å": 0.03, "triplet_above_the_closed_shell_at_this_structure_and_k_point_eV": 0.38, "nearest_and_most_shifted_atoms": {"columns": "atom, x, y and z (Å from the defect's middle), Bader charge (e), and initial-state shift (eV; F 1s, O 1s and Sc 2p) from its own site in the perfect crystal, or for one of the defect's own atoms from its reference", "rows": ["F1 -1.357 1.131 -0.186 -0.84 -0.71", "Sc2 0.500 0.237 1.318 +1.37 -1.09", "Sc3 2.664 -2.327 1.238 +1.71 -0.99", "Sc4 -2.229 -0.019 -1.765 +2.06 +0.00", "Sc5 0.606 -2.445 -1.349 +1.74 -0.70", "Sc6 2.748 0.029 -0.995 +1.86 -0.62", "Sc7 -2.175 2.575 1.208 +2.08 +0.07", "Sc8 -0.010 2.520 -1.349 +2.07 +0.13", "O9 1.400 1.474 -0.221 -1.42 -0.08", "O10 -0.774 1.200 -2.793 -1.39 -0.03", "O11 1.782 -3.761 -0.158 -1.40 -0.24", "O12 4.000 -1.462 -0.255 -1.40 -0.25", "O13 -0.764 3.755 0.184 -1.39 -0.02", "O14 1.799 -1.034 -2.501 -1.40 -0.15", "O15 -0.847 1.558 2.487 -1.39 -0.15", "O16 -3.112 -1.000 -0.195 -1.38 -0.05", "Sc17 0.037 -2.276 3.450 +1.91 -0.80", "Sc18 -2.181 -2.428 1.112 +2.07 -0.36", "Sc19 2.627 -0.081 3.854 +1.92 -0.81", "O20 1.444 -1.571 4.783 -1.38 -0.35"]}, "references": {"F_O(+1)": "One F lies on a 4-fold site of O, with 4 Sc at 2.18 to 2.31 Å and 5 O at 2.69 to 2.75 Å."}, "primitive_cell_Å": ["4.9169 4.9169 4.9169", "4.9169 -4.9169 -4.9169", "-4.9169 4.9169 -4.9169"], "supercell_matrix": [[1, 2, 1], [-2, -1, -1], [-1, 0, 1]], "nearest_image_Å": 13.9}, "run_times": ["r²SCAN relaxation in VASP, with core levels and a triplet's single point, 2 runs (159 to 160 atoms): 1,114 to 1,519 s each on 16 vCPUs (AMD EPYC, Intel Xeon).", "r²SCAN relaxation of the perfect cell in VASP, with core levels (160 atoms): 527 s on 16 vCPUs (AMD EPYC).", "r²SCAN single point in VASP, and its Bader charges in critic2, 3 runs (159 to 160 atoms): 238 to 337 s each on 16 vCPUs (AMD EPYC, Intel Xeon).", "r²SCAN single points without a core hole and with each, in VASP, from a semilocal warm-up, 4 runs (159 to 160 atoms): 602 to 1,515 s each on 16 vCPUs (AMD EPYC).", "HSE06 single point without a core hole, in VASP, from a semilocal warm-up, 3 runs (159 to 160 atoms): 1,832 to 2,168 s each on 16 vCPUs (AMD EPYC, Intel Xeon).", "HSE06 single point with a core hole, in VASP, from a semilocal warm-up, 7 runs (159 to 160 atoms): 1,684 to 2,953 s each on 16 vCPUs (AMD EPYC, Intel Xeon).", "PBEsol single points without a core hole and with each, in VASP, from a semilocal warm-up, 4 runs (159 to 160 atoms): 275 to 1,654 s each on 16 vCPUs (AMD EPYC, Intel Xeon).", "PBEsol single point without a core hole, in VASP, from a semilocal warm-up (160 atoms): 157 s on 16 vCPUs (AMD EPYC)."]}